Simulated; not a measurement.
{"formula": "BaSnO3", "space_group": "Pm-3m", "property": "Bader charges", "method": {"name": "r²SCAN, with Bader's analysis of the density", "program": "our DFT code", "known_error": "In our tests on over 100 crystals, our DFT code's and VASP's mean charges of an element differed by 0.01 e in the median, and by about 0.3 e at most, in perchlorates, where our DFT code's match a calculation with all the electrons."}, "notes": ["A Bader charge is not an oxidation state: in a salt it's usually smaller, and in an alloy it also counts how the atoms share the space.", "Our own script averages the atoms' charges, and gives any maximum of the density on a bond between two like atoms of a non-metal or metalloid to those atoms.", "The values leave out spin–orbit coupling.", "The remaining notes are on the crystal's structure and ground state.", "The gap of an oxide of Zn, Cd, In or tetravalent Sn in r²SCAN is often half the real one."], "values": {"mean_charges_e": {"Ba": 1.58, "Sn": 2.59, "O": -1.39}, "mean_basin_volumes_Å3": {"Ba": 21.6, "Sn": 9.5, "O": 13.1}}, "structure": {"cell": {"a": 4.131}, "sites": [["Ba", "1a", 0, 0, 0], ["Sn", "1b", 0.5, 0.5, 0.5], ["O", "3c", 0, 0.5, 0.5]], "relaxed_in": "r²SCAN", "starting_structure": "a measured one from the Crystallography Open Database"}, "ground_state": {"method": "r²SCAN", "program": "our DFT code", "energy_above_hull_meV_per_atom": 0, "magnetic_order": "none"}, "run_times": {"this_property": ["Our DFT code, r²SCAN single point with Bader charges (5 atoms, 9×9×9 k-mesh): 3 s on 4 vCPUs (AMD EPYC)."]}}